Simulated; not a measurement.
{"formula": "Na3Er2PuS6", "space_group": "C2/m", "property": "relaxed structure and formation energy", "method": {"name": "r²SCAN", "program": "our DFT code", "known_error": "On compounds of Pa to Cm in our tests, with or without rVV10, it missed over 50 measured formation enthalpies by 0.07 to 0.08 eV per atom and 147 volumes by 2.2% on average."}, "notes": ["A learned potential took the relaxation's first steps, and DFT finished it. No distortion of lower symmetry was looked for, except any that an order of spins or orbitals brings, so the crystal may be unstable against one.", "The values with spin–orbit coupling rest on a further run, with no atom moved and the spins started along c. All the others leave it out.", "The hull is built from a list of measured and predicted phases of these elements, in the same method. Most of those were relaxed by a learned potential and then loosely by DFT, which in a few left the potential's cell as it was.", "The density takes Pu's mass number as 244.", "A label such as Na1 counts that element's sites, in the structure's order.", "Our list of phases has no other structure of this formula, so none was compared.", "Er is calculated as trivalent, with its 4f electrons held in the core, so their moment and levels are left out. Its PAW file is pslibrary's, regenerated with an added f projector that was set by agreement with VASP.", "Holding 4f in the core leaves false steps in formation energy from one lanthanide to the next. The energy above the hull mostly cancels these steps. A frozen 4f shell overstates the lanthanides' contraction. In our r²SCAN tests against measured cells, insulators' volumes were typically 2% too large with Pr or Nd and 1 to 2% too small with Dy to Tm, against 0.5% too large with Y, La or Lu.", "A partly filled 5f shell has several states in r²SCAN, and a calculation can end in one that is up to 0.1 eV per atom above the lowest, with another gap and another ranking of the magnetic orders.", "The moments on plutonium are the spins alone, without the orbital moment, which opposes the spin and is usually as large or larger. The real moments on plutonium, and their order, may be quite different, or they may vanish. With five 5f electrons plutonium's real moment is about 1 μB at most, and with six it is zero, so a larger spin here doesn't mean a larger real moment.", "Plutonium has no stable isotope, so this crystal is radioactive.", "The formation energy isn't corrected for spin–orbit coupling.", "With spin–orbit coupling a gap in r²SCAN is usually too narrow, so it needn't be nearer the real one than the gap without.", "Its values with spin–orbit coupling are our DFT code's without it, plus the changes that VASP finds in r²SCAN, since our DFT code can't add it with our PAW files that hold 4f electrons in the core.", "r²SCAN can choose the wrong magnetic order, or give one to a crystal that really has none."], "caution": "Some of these results are doubtful; see the notes after them.", "values": {"formation_energy_eV_per_atom": -2.078, "energy_above_hull_meV_per_atom": 3, "band_gap_eV": 1.01, "gap_is_direct": true, "least_direct_gap_eV": 1.01, "density_g_per_cm3": 5.12, "volume_Å3_per_atom": 22.7, "magnetic_order_without_4f_moments": "antiferromagnetic", "kind_of_order_is_decided_in_this_method": false, "net_moment_without_4f_moments_μB_per_formula_unit": 0.0, "band_gap_with_spin_orbit_eV": 0.89, "dimensions_of_bonding": 3, "is_polar": false, "nearest_neighbours_Å": {"Er–S": 2.73, "Pu–S": 2.79, "Na–S": 2.87}, "neighbours": {"Na1": "6 S (2 at 2.87 and 4 at 2.94 Å) [NaS₆ octahedron, angles 85 to 95°]", "Na2": "6 S (2 at 2.88, 2 at 2.94 and 2 at 2.95 Å) [NaS₆ octahedron, angles 85 to 95°]", "Er": "6 S at 2.73 Å [ErS₆ octahedron, angles 86 to 93°]", "Pu": "6 S (4 at 2.79 and 2 at 2.80 Å) [PuS₆ octahedron, angles 86 to 94°]", "S1": "2 Er at 2.73 Å, 1 Pu at 2.80 Å and 3 Na (1 at 2.87 and 2 at 2.94 Å)", "S2": "2 Er at 2.73 Å, 1 Pu at 2.79 Å and 3 Na (1 at 2.88, 1 at 2.94 and 1 at 2.95 Å)"}, "shortest_distances_of_other_pairs_Å": {"Na–Na": 3.97, "Er–Er": 3.98, "Er–Pu": 3.98}, "lowest_mixture_of_other_formulas": [{"formula": "NaErS2", "space_group": "R-3m", "share_of_atoms": 0.667, "formation_energy_eV_per_atom": -2.153, "structure_is_from": "the Materials Project"}, {"formula": "NaPuS2", "space_group": "R-3m", "share_of_atoms": 0.333, "formation_energy_eV_per_atom": -1.938, "structure_is_by_analogy": true}], "energy_above_that_mixture_meV_per_atom": 3}, "structure": {"cell": {"a": 6.915, "b": 11.937, "c": 6.992, "beta": 109.24}, "sites": [["Na", "2a", 0, 0, 0], ["Na", "4g", 0, 0.3336, 0], ["Er", "4h", 0, 0.1667, 0.5], ["Pu", "2d", 0, 0.5, 0.5], ["S", "4i", 0.2343, 0, 0.7284], ["S", "8j", 0.2467, 0.3295, 0.7273]], "relaxed_in": "r²SCAN", "before_relaxation": {"source": "a calculated one from the Alexandria database", "space_group": "C2/m", "cell": {"a": 6.915, "b": 11.976, "c": 7.044, "beta": 109.1}, "sites": [["Na", "2a", 0, 0, 0], ["Na", "4g", 0, 0.3332, 0], ["Er", "4h", 0, 0.1667, 0.5], ["Pu", "2d", 0, 0.5, 0.5], ["S", "4i", 0.2365, 0, 0.7261], ["S", "8j", 0.2446, 0.3306, 0.7256]]}}, "notes_on_the_results": {"notes": ["Through its 6 S, each Na shares edges with 6 Na, 4 Er and 2 Pu, and corners with 4 Er and 2 Pu. Through its 6 S, Er shares edges with 6 Na, 3 Er and 3 Pu, and corners with 6 Na. Through its 6 S, Pu shares edges with 6 Na and 6 Er, and corners with 6 Na.", "The formation energy is relative to bcc Na, hcp Er (taken without spin, though weak 5d moments would lower that metal by about 20 meV per atom in r²SCAN with 4f frozen), distorted δ-Pu (not its usual form, antiferromagnetic in r²SCAN, unlike the real metal) and orthorhombic S₈.", "The magnetic order is undecided, since the lowest states are too close to rank with confidence.", "Its gap is called direct or indirect in the zone of the magnetic cell, which is twice as large as the crystal's primitive cell and folds its bands. r²SCAN puts the filled 5f levels of plutonium too high and the empty ones too low, so the real gap may be much wider than r²SCAN's.", "In VASP's r²SCAN, the gap with spin–orbit coupling is 0.88 eV, against 1.01 eV without it. Its band edges weren't searched for again with spin–orbit coupling, so its gap with that may be too wide."]}, "run_times": {"relaxation_and_ground_state": ["The learned potential PET-OMat, first guess at the structure, which DFT may not use (12 atoms): 10 s on 4 vCPUs (AMD EPYC).", "Our DFT code, r²SCAN single point, 5 runs (12 atoms, spin-polarised): from 10 s (45 k-points, light settings) to 21 s (36 k-points) on 4 vCPUs (AMD EPYC), summing to 67 s.", "Our DFT code, r²SCAN single point, 10 runs (spin-polarised): from 11 s (24 atoms, 24 k-points, light settings) to 4.6 min (24 atoms, 90 k-points) on 16 vCPUs, summing to 9.2 min.", "Our DFT code, r²SCAN relaxation, 2 runs (spin-polarised): 1.7 min (12 atoms, 80 k-points, 6 steps) and 2.5 min (24 atoms, 18 k-points, 4 steps) on 16 vCPUs (Intel Xeon).", "Our DFT code, r²SCAN single point with band energies, 2 runs (24 atoms, 90 k-points, spin-polarised): 2.8 min (bands at 60 k-points) and 5.1 min (bands at 94 k-points) on 16 vCPUs."]}}